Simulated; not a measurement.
{"formula": "Nb6RuIn", "space_group": "Pm-3", "property": "optical response and colour of a metal", "method": {"name": "r²SCAN", "program": "dft", "known_error": "In our tests on 21 metals, its reflectance near 633 nm missed the measured one by 4 percentage points in the median, but by 19 to 28 in copper, TiN and AuAl₂, and in an earlier test by 38 in VN."}, "notes": ["The spectrum is that of independent particles, without local fields or spin–orbit coupling. The free electrons' damping isn't calculated, but taken as 0.1 eV. The transitions between bands are smeared by 0.1 eV, and their lifetimes, which would smooth peaks and dips, are left out.", "A reflectance is a flat surface's at normal incidence, and the colour is that of its mirror reflection in daylight. They and ε are means over polarisations. The film is free-standing and has that mean ε, and the sunlight is AM1.5G. The sphere is far smaller than the wavelength, and a value for a range is a mean over photon energy.", "The lowest plasmon is taken as the first energy at which ε₁ rises through zero with an ε₂ under 2, or under 5 if that zero is sharp. The strongest peak of energy loss can lie far higher. Over 8 eV ε₁ often grazes zero, so the plasmon can be many eV wide, and another zero could have counted. Its energy hasn't been tested against measurement."], "structure": {"cell": {"a": 5.218}, "sites": [["Nb", "6f", 0.241, 0, 0.5], ["Ru", "1a", 0, 0, 0], ["In", "1b", 0.5, 0.5, 0.5]], "relaxed_in": "r²SCAN", "starting_structure": "a calculated one, made by putting other elements into a structure from the Materials Project or the Crystallography Open Database and relaxing it with the learned potential PET-OMat"}, "values": {"unscreened_plasma_energy_of_free_electrons_eV": 3.49, "lowest_plasmon_eV": 20.37, "interband_onset_eV": null, "reflectance_percent": {"450 nm": 61, "550 nm": 65, "633 nm": 68, "650 nm": 69}, "permittivity_at_633_nm": {"ε1": -12, "ε2": 31}, "interband_ε2": {"0.5 eV": 106, "0.75 eV": 64, "1 eV": 58, "1.25 eV": 67, "1.5 eV": 59, "2 eV": 29, "3 eV": 19, "5 eV": 9.6}, "plasmonic_quality_−ε1/ε2_at_633_nm": 0.4, "colour_CIELAB": {"L*": 84, "a*": 1, "b*": 3, "C*": 3}, "sunlight_absorbed_by_an_opaque_piece_percent": 32, "daylight_through_a_10_nm_film_percent": 15, "absorption_of_a_small_sphere_in_water_um2_per_um3": {"400 to 700 nm": 11, "700 to 1350 nm": 2.4}, "mean_interband_ε2_from_800_to_2500_nm": 66}, "ground_state": {"method": "r²SCAN", "program": "dft", "energy_above_hull_meV_per_atom": 14, "magnetic_order": "none"}, "notes_on_the_results": {"notes": ["The mean ε₁ first rises through zero at 0.78 eV, but with an ε₂ of 64 that is too damped to count as a plasmon. The lowest zero that is sharp, or has little loss, is the plasmon at 20.37 eV.", "The mean ε₂ of the transitions between bands is already over 1 at 0.3 eV, the lowest energy that is looked at, so no onset is given. A clear window, in which it stays under 1 just above the plasmon, is looked for only where the plasmon lies under 5 eV.", "The absorption of a small sphere of it in water has no strong, clear peak between 0.5 and 5 eV, but rises to 56 μm² per μm³ by 5 eV. The sphere's plasmon needs ε₁ near −3.5 and a small ε₂."]}, "run_times": {"this_property": ["r²SCAN single point with independent-particle optics (8 atoms, 432 k-points, 133 bands, k·p interpolation between the k-points): 54 s on 4 vCPUs (AMD EPYC)."]}}